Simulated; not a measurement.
{"step": "cyclo[CH(SiI)CHCHCHCH]* → (Cp)* + SiI*", "abbreviations": {"Cp": "cyclopentadienyl, C5H5"}, "face": "CoSi(100)", "about": "Part of a network of reactions for the thermal atomic layer deposition of CoSi on itself. The slab was cut from the crystal at rev-vdW-DF2's lattice (a = 4.419 Å), and is 7.5 Å thick, with its lowest 50% of atoms held and Co and Si outermost. In rev-vdW-DF2 it had the lowest surface energy, by only 1 to 3%, of 29 endings of 6 low-index faces that aren't polar, each in its smallest cell, at chemical potentials midway between those of the film's equilibria with its two neighbouring solids. In rev-vdW-DF2's tests of this slab with Cl, CO and an adatom, a finer k-mesh than the energies' moved an energy of adsorption by up to 0.008 eV (0.5%), a wider cell (where the site was the same) by 0.005 eV (0.3%), and more held layers by 0.01 eV (0.7%), where the percentages are of those energies' mean size. The clean slab has no moment in rev-vdW-DF2, but r²SCAN+rVV10 has a magnetic state that is 20 meV an atom lower, which isn't used.", "method": "Plane-wave PAW DFT in our DFT code. rev-vdW-DF2 made the structures and vibrations, from starts that learned potentials proposed, and r²SCAN+rVV10, optB88-vdW and RPBE are single points on those structures. optB88-vdW is close kin to rev-vdW-DF2, so their agreement shows little, and RPBE has no dispersion, so it binds large fragments too weakly. A star marks what is adsorbed. Each fragment is alone in its cell on a clean face, where a film that grows is crowded and rough. Energies are electronic, with no zero-point energy unless they say so. The slab is Co48Si48, with its lowest 48 atoms held, in a cell of 1.17 nm² by 25 Å, with a dipole correction. Its k-mesh is 2×2 shifted for structures and 3×3 for energies, which are extrapolated from a Gaussian smearing of 0.2 eV. Each energy had a search for lower electronic states. rev-vdW-DF2's also tested for a magnet, and the other methods have spin only where it found one. Wavenumbers are with the slab held still, so by the reduced mass the stretch of a bond to one of its atoms is too low, by up to about half where that atom is much the lighter. Reactants and products are each at their lowest found, and apart, from runs that aren't among those timed here. Atoms count as bonded within 1.22 times the sum of their covalent radii plus 0.1 Å, and hollows of different stacking aren't told apart.", "search": "The learned potential PET-MAD began 18 scans and 40 guesses with the bonds half made, and refined the lowest, which it also tried at 24 other places. Another learned potential climbed from 32 copies of the lowest tops. DFT tried 4 of the lowest paths, and a lower one may exist. Moves between sites and conformers are taken to be faster than the step. One calculator jumped between all these structures, which is the likely cause of any warning on its trajectory's energy.", "known_errors": ["Against 15 barriers of small molecules on Ru, Rh, Ir and NiAl, derived from measurements (three are those of functionals that match molecular beams, one of them RPBE), the mean absolute error was 0.41 eV (46% of the mean size) in rev-vdW-DF2, 0.50 (55%) in r²SCAN+rVV10, 0.35 (39%) in optB88-vdW and 0.16 (18%) in RPBE. On average rev-vdW-DF2 put the 7 from the gas 0.56 eV (77%) too low, the 5 splittings on the surface 0.29 eV (31%) too low and the 3 recombinations 0.28 eV (22%) too high. In rev-vdW-DF2, 29 differences between them of over 0.2 eV (0.87 on average) were 58% off, and 86% had the right sign. So rev-vdW-DF2 missed our pass mark (0.2 eV and 25%, with differences under 50% off and 85% right in sign). RPBE met it. Trends between faces are barely tested. No measured case had a halogen, a precursor or a large ligand, or was on Mo or a silicide.", "A random 162 steps were searched again on PET-MAD alone, about three times as hard and from another seed. In rev-vdW-DF2 its top was over 0.1 eV lower (about 14% of a typical barrier) in 24, and that much higher in 11. Only 10 of the lower ones were converged saddles that lead to the products, and those were at most 0.5 eV lower.", "As a test of the program alone, VASP made r²SCAN+rVV10 single points on the same structures for 1099 steps of smaller fragments without spin. Its barriers differed from our DFT code's by a mean 0.004 eV (0.6% of their mean size), and by at most 0.03."], "outcome": "The top is a saddle that was converged on DFT's forces, with a negative curvature along its mode. DFT relaxations from its two sides gave the structures before and after it. Those could stop at 0.05 eV/Å, so either may be a shelf and no true minimum.", "top_above_the_reactants_eV": {"rev-vdW-DF2": 0.87, "r²SCAN+rVV10": 1.03, "optB88-vdW": 0.8, "RPBE": 0.7, "range": "0.33 eV, 39% of their mean size (0.23 eV without RPBE)"}, "reaction_energy_eV": {"rev-vdW-DF2": 0.18, "r²SCAN+rVV10": 0.28, "optB88-vdW": 0.07, "RPBE": -0.03, "range": "0.31 eV, 221% of their mean size (0.21 eV without RPBE)", "signs": "too near zero to tell"}, "rates": {"about": "By transition-state theory, at kT/h over the highest in free energy of the top and the two sides, with no tunnelling, diffusion or count of equivalent paths. Where two fragments meet, a constant is per site, and is to be multiplied by both coverages. The adsorbate's atoms vibrate harmonically on a rigid slab, with imaginary modes and those under 50 cm⁻¹ raised to that, which understates the entropy of what is loosely bound.", "°C": [200, 300, 400], "forward": {"rev-vdW-DF2_zero_point_change_to_the_top_eV": -0.06, "rev-vdW-DF2_prefactor_over_the_top_at_300_°C_per_s": "7.1e+13", "log10_rate_constant_per_s": {"rev-vdW-DF2": [5.1, 6.8, 7.9], "r²SCAN+rVV10": [3.4, 5.3, 6.7], "optB88-vdW": [5.9, 7.4, 8.4], "RPBE": [7.0, 8.3, 9.2], "range": [3.6, 3.0, 2.5], "range_without_RPBE": [2.5, 2.1, 1.7]}}, "backward": {"rev-vdW-DF2_zero_point_change_to_the_top_eV": -0.04, "rev-vdW-DF2_prefactor_over_the_top_at_300_°C_per_s": "4.3e+12", "log10_rate_constant_per_s": {"rev-vdW-DF2": [5.6, 6.9, 7.8], "r²SCAN+rVV10": [5.0, 6.3, 7.3], "optB88-vdW": [5.2, 6.5, 7.5], "RPBE": [5.2, 6.6, 7.5], "range": [0.6, 0.6, 0.5], "range_without_RPBE": [0.6, 0.6, 0.5]}}}, "in_rev-vdW-DF2": {"apart": {"cyclo[CH(SiI)CHCHCHCH]*": "I to 1 Co; Si to 2 Co and 2 Si; C to 1 Si; C to 1 Co (×3)", "(Cp)*": "C to 1 Si; C to 1 Co (×2)", "SiI*": "Si to 2 Co and 3 Si; I to 1 Co"}, "along_the_path": {"before": {"eV_against_the_top_on_the_structures_mesh": -0.6, "parting_Si2–C3_Å": 1.97, "bonded": "I to 1 Co; Si to 2 Co and 3 Si; C to 1 Co (×2)"}, "top": {"eV_against_the_top_on_the_structures_mesh": 0.0, "parting_Si2–C3_Å": 2.45, "bonded": "I to 1 Co; Si to 2 Co and 3 Si; C to 1 Co (×2); C to 1 Si"}, "after": {"eV_against_the_top_on_the_structures_mesh": -0.07, "parting_Si2–C3_Å": 2.93, "bonded": "I to 1 Co; Si to 2 Co and 3 Si; C to 1 Co (×2); C to 1 Si"}}, "at_the_top": {"bonds_to_the_slab_Å": {"I1–Co(s)": [2.59], "Si2–Co(s)": [2.31, 2.36], "Si2–Si(s)": [2.61, 2.64, 2.75], "C5–Co(s)": [2.23], "C7–Co(s)": [2.14], "C9–Si(s)": [2.11]}, "own_bonds_Å": {"I1–Si2": 2.83, "C3–C5": 1.47, "C5–C7": 1.41, "C7–C9": 1.5, "C3–C11": 1.4, "C9–C11": 1.43}, "bader_charge_e": -0.37, "bader_charges_e": {"I1": -0.32, "Si2": 0.45, "C3": -0.15, "C5": -0.11, "C7": -0.14, "C9": -0.38, "C11": -0.01}, "work_function_eV": {"clean": 4.79, "with_it": 4.42}, "d_band_centre_of_the_bonded_atoms_when_clean_eV": -1.12, "largest_move_of_a_slab_atom_Å": 0.13, "wavenumbers_cm-1": "176i 38 65 99 106 123 136 166 172 216 282 284 547 571 704 736 766 775 791 856 879 922 959 1018 1044 1062 1224 1266 1318 1366 1399 3043 3076 3102 3115 3122", "structure_Å": "I1 0.00 0.00 2.53; Si2 2.37 -0.93 1.28; C3 4.29 -0.75 2.79; H4 3.50 -0.53 3.51; C5 5.18 0.29 2.25; H6 5.05 1.35 2.45; C7 6.42 -0.31 1.95; H8 7.38 0.19 1.98; C9 6.28 -1.79 2.19; H10 7.12 -2.38 2.58; C11 4.98 -1.97 2.76; H12 4.58 -2.93 3.09; Co(s) -0.68 0.08 0.03; Co(s) 1.80 -0.46 -0.95; Si(s) 3.99 -1.39 -0.74; Si(s) 3.35 1.17 0.08; Si(s) 0.24 -2.04 -0.07; Co(s) 2.41 -2.86 0.01; Co(s) 5.55 0.14 0.05; Si(s) 6.53 -2.03 0.12"}}, "run_times": ["a search for a fragment's poses with the learned potential PET-MAD (108 atoms): 974 s on 16 vCPUs (AMD EPYC).", "a search for a step's saddles with the learned potential PET-MAD (108 atoms): 3,149 s on 16 vCPUs (AMD EPYC).", "rev-vdW-DF2 search for a saddle and its ends in our DFT code, with the learned potential PET-MAD choosing the steps, 2 runs (108 atoms): 388 to 2,458 s each on 16 vCPUs (AMD EPYC).", "rev-vdW-DF2 relaxation of a slab in our DFT code (96 atoms): 26 s on 16 vCPUs (AMD EPYC).", "rev-vdW-DF2 single point on a slab in our DFT code, with a search for lower electronic states, 3 runs (96 to 108 atoms): 18 to 667 s each on 16 vCPUs (AMD EPYC).", "r²SCAN+rVV10 single point on a slab in our DFT code, with a search for lower electronic states, 2 runs (96 to 108 atoms): 162 to 173 s each on 16 vCPUs (AMD EPYC).", "optB88-vdW single point on a slab in our DFT code, with a search for lower electronic states, 2 runs (96 to 108 atoms): 42 to 47 s each on 16 vCPUs (AMD EPYC).", "RPBE single point on a slab in our DFT code, with a search for lower electronic states, 2 runs (96 to 108 atoms): 36 to 54 s each on 16 vCPUs (AMD EPYC).", "searches for saddles and their ends with a learned potential, and not DFT (108 atoms): 41 s on one shared H100.", "rev-vdW-DF2 force constants of an adsorbate by finite differences in our DFT code, 2 runs (108 atoms): 652 to 895 s each on 16 vCPUs (AMD EPYC)."]}